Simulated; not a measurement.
{"formula": "BaZn3Sn4O12", "space_group": "Im-3", "property": "point defect", "of": {"defect": "K on Ba's site"}, "method": {"name": "DD-RSH-CAM supercell at one k-point, with the atoms held where r²SCAN left them after a search in PBEsol, and corrected for its size", "program": "VASP 6.6.1, with our DFT code for the band gap and the permittivities, and pydefect 0.10.1 for the correction", "known_error": "Four deep acceptors' levels were 0.4 to 1.2 eV deeper than measured."}, "notes": ["Charges from +1 to −1 were calculated, in a supercell of 80 atoms whose images lie 11.0 Å apart. There, at one mean-value k-point, away from Γ, VASP relaxed nine defect structures with PBEsol, and then, with r²SCAN, the best at each charge that the defect held. A relaxation stops, often at its first step in the second functional, once it is predicted to gain under 4 meV more in the first or 8 meV in the second, and that gain is counted. One that runs out of steps may have up to 50 meV left. The size correction (after Kumagai and Oba) uses a static permittivity of 22.", "VASP then ran DD-RSH-CAM on three of the defect's structures and on the perfect cell, with the atoms held. Those are the states that were stable in r²SCAN or might become so, and the hybrid hasn't tested any other charge. The valence-band top is the perfect cell's highest level, moved by r²SCAN's step from its k-point to the true top, and the gap of 4.1 eV is DD-RSH-CAM's by our DFT code. These values leave out spin–orbit coupling, which hardly changes the ground state's gap. DD-RSH-CAM's share of exact exchange falls from 100% at short range to 22% at long range, which is the inverse of the crystal's electronic permittivity, and is half way between at 0.3 Å.", "This K has no valence electron left to give once the defect's charge is −1, so at +1 the further holes are on the host's atoms. Only the nearest neighbours are listed, so longer bonds may be left out.", "In our tests on nine oxides of Zn, Cd or main-group metals, DD-RSH-CAM's gap was always wider than the measured one, by 0.7 eV on average. So this gap may be too wide, and levels may lie nearer one edge or both than is given.", "The remaining notes are on the crystal's structure and ground state.", "The gap of an oxide of Zn, Cd, In or tetravalent Sn in r²SCAN is often half the real one."], "caution": "Some of these results are doubtful; see the notes after them.", "structure": {"cell": {"a": 7.794}, "sites": [["Ba", "2a", 0, 0, 0], ["Zn", "6b", 0, 0.5, 0.5], ["Sn", "8c", 0.25, 0.25, 0.25], ["O", "24g", 0, 0.1814, 0.3104]], "relaxed_in": "r²SCAN", "starting_structure": "a calculated one from the Alexandria database"}, "values": {"host_band_gap_eV": 4.11, "stable_charges": [1, -1], "transition_levels": [{"charges": "+1/-1", "above_valence_band_eV": 1.29, "below_conduction_band_eV": 2.82}]}, "ground_state": {"method": "r²SCAN", "program": "our DFT code", "energy_above_hull_meV_per_atom": 79, "magnetic_order": "none"}, "notes_on_the_results": {"notes": ["As the Fermi level rises through the gap, the defect's charge goes from +1 to −1. (+1/−1) lies 1.29 eV above the valence-band top and 2.82 eV below the conduction-band bottom. It takes more than one electron at once (negative U), and there the charge 0 lies 0.40 eV higher.", "Counting from the valence-band top, the study from r²SCAN's energies, in HSE06's gap of 3.0 eV, has (+1/0) unsettled at 0.03 eV; (0/−1) at 0.78 eV. That puts (0/−1) 2.17 eV below HSE06's conduction-band bottom. That study's energy at a charge of 0 isn't plain r²SCAN's, whose self-interaction tends to spread a carrier. The trapped hole's energy is taken from its orbital, as calculated in the same structure without that carrier.", "At a charge of −1, it has 12 O at 2.84 Å and 8 Sn at 3.34 Å, where Ba had 12 O at 2.80 Å and 8 Sn at 3.37 Å. At a charge of +1, it has 12 O at 2.59 to 3.02 Å and 8 Sn at 3.24 to 3.47 Å, where Ba had 12 O at 2.80 Å and 8 Sn at 3.37 Å.", "At a charge of +1, DD-RSH-CAM leaves a force of 1.7 eV/Å, net of any in the perfect cell, on an atom, so that state might gain up to some tenths of an eV by relaxing. With self-interaction taken out, the study in r²SCAN traps a hole 0.78 eV from the valence-band top, at a charge of 0. Methods can differ by half an eV or more on such a carrier, even on one structure."]}, "run_times": {"this_property": ["Our DFT code, r²SCAN DFPT permittivity and Born charges with their ground state (20 atoms, 4×4×4 k-mesh, further k-points of its own for the field's response): 25 s on 16 vCPUs (Intel Xeon).", "Our DFT code, RPA@r²SCAN dielectric matrix at one q-point with its ground state (20 atoms, 2 k-points, 987 empty bands, 150 eV screening cutoff): 28 s on 16 vCPUs (Intel Xeon).", "Our DFT code, DD-RSH-CAM single point (20 atoms, 32 k-points): 73 s on 16 vCPUs (Intel Xeon).", "Our DFT code, DD-RSH-CAM's screened stand-in single point with band energies (20 atoms, 32 k-points, bands at 1 k-point): 70 s on 16 vCPUs (Intel Xeon).", "Our DFT code, r²SCAN single point (20 atoms, 32 k-points): 7 s on 4 vCPUs (Intel Xeon).", "Our DFT code, HSE06 single point with band energies (20 atoms, 32 k-points, bands at 1 k-point): 53 s on 16 vCPUs (Intel Xeon).", "Our DFT code, r²SCAN single point with band energies (20 atoms, 5×5×5 k-mesh, bands at 4 k-points): 11 s on 4 vCPUs (Intel Xeon).", "Our DFT code, r²SCAN DFPT Γ-point phonons, permittivity and Born charges with their ground state (20 atoms, 4×4×4 k-mesh, further k-points of its own for the field's response): 71 s on 16 vCPUs (Intel Xeon).", "Our DFT code, r²SCAN DFPT Γ-point phonons with their ground state (20 atoms, 256 k-points): 1.7 min on 16 vCPUs (Intel Xeon).", "pydefect, finite-size charge corrections, 14 runs: 1 to 3 s each on 4 vCPUs, summing to 36 s.", "Its runs, timed or not, include those on the perfect crystal, and the semilocal search for the defect's structures."]}}